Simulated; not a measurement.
{"formula": "GdRuSi", "space_group": "P4/nmm", "property": "magnetic ground state among collinear orders", "method": {"name": "r²SCAN", "program": "dft", "known_error": "On compounds whose moments are Gd's in our tests, it told rightly whether a magnet has a net moment or is an antiferromagnet in 74 of 88, and gave a net moment to 14 of the 68 antiferromagnets. Its competing phases and elements may have used one too. Put on one zero, their energies agreed within 0.13 meV per atom in nine of ten, but about one magnetic run in fifty ended in another state."}, "notes": ["The moments are spins alone, and a site's is that within a sphere whose radius is about 0.4 of its atom's shortest bond.", "r²SCAN can choose the wrong magnetic order in a metal."], "caution": "Some of these results are doubtful; see the notes after them.", "structure": {"origin_choice": 2, "cell": {"a": 4.185, "c": 6.72}, "sites": [["Gd", "2c", 0.25, 0.25, 0.3225], ["Ru", "2a", 0.75, 0.25, 0], ["Si", "2c", 0.25, 0.25, 0.8212]], "relaxed_in": "r²SCAN", "starting_structure": "a measured one from the Crystallography Open Database"}, "values": {"magnetic_order": "ferromagnetic", "kind_of_order_is_decided_in_this_method": true, "net_moment_μB_per_formula_unit": 7.72, "magnetisation_T": 1.53, "site_moments_μB": {"Gd": 7.23}, "spin_polarisation_at_fermi_level_percent": -2, "list_of_orders": [{"order": "parallel spins", "energy_meV_per_magnetic_atom": 0}, {"order": "spins opposed in none of the Gd–Gd pairs at 3.80 Å, all at 5.25 Å and all at 6.72 Å", "energy_meV_per_magnetic_atom": 23}, {"order": "spins opposed in 1/4 of the Gd–Gd pairs at 3.80 Å, 1/4 at 5.25 Å and half at 6.72 Å", "energy_meV_per_magnetic_atom": 31}, {"order": "spins opposed in all of the Gd–Gd pairs at 3.80 Å, none at 5.25 Å and all at 6.72 Å", "energy_meV_per_magnetic_atom": 39}]}, "measured": ["The measured magnetic order of its Gd atoms is ferromagnetic, by magnetic measurements, at low temperature (quoted by Gupta et al., arXiv:1411.4391, 2014).", "A real order can be non-collinear, or repeat over a longer distance than any of the few arrangements that are calculated.", "Measured: saturation moment per atom 2.133 μB (magnetization).", "Measured: saturation moment per atom 2.3 μB (CeFeSi type, 4 K, approximate, field-oriented free powder, magnetometry)."], "ground_state": {"method": "r²SCAN", "program": "dft", "energy_above_hull_meV_per_atom": 0}, "notes_on_the_results": {"notes": ["By their coarse meshes of k-points, the list's energies can be several meV off.", "The polarisation is averaged over about 0.1 eV, and is negative since it favours the minority spin.", "Learned potentials relaxed some other structures of this formula and put them higher, and DFT didn't calculate them, so one may still be lower.", "This is the lowest state found from nine collinear starts. The list's distances and energies, per Gd, are from rougher runs with fewer k-points, on the structure relaxed from parallel spins. With the two compared states relaxed and with the full k-points, the best other state lies 23 meV per Gd higher. The list leaves out further states, from +54 up."]}}